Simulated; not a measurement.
{"formula": "Ca4IrBi", "space_group": "C2/c", "property": "plasma frequency and Fermi velocity", "method": {"name": "r²SCAN", "program": "The DFT code and BoltzTraP2 26.3.1", "known_error": "In our tests on 28 metals, its plasma frequencies missed the measured ones by 13% in the median and were mostly too high, most of all in the magnets Fe and FeSn, at 1.7 and 2.6 times the measured."}, "notes": ["BoltzTraP2 interpolated the bands from 1256 irreducible k-points. The sums over the Fermi surface are at 300 K, without spin–orbit coupling. The plasma frequency is Drude's, unscreened. All electrons are taken to have one mean free path λ, which isn't calculated. Correlations that make electrons heavier are left out.", "These are the figures of the magnetic order that is given, and can change much with that order."], "caution": "The crystal's structure or ground state is in some doubt; see the notes after the results.", "values": {"plasma_frequency_eV": 1.84, "rms_fermi_velocity_1e5_m_per_s": 3.11, "resistivity_times_mean_free_path_1e-16_ohm_m2": 47.9, "lowest_plasma_frequency_eV": 1.49, "highest_plasma_frequency_eV": 2.11, "resistivity_times_mean_free_path_along_best_axis_1e-16_ohm_m2": 36.2, "resistivity_times_mean_free_path_along_worst_axis_1e-16_ohm_m2": 71.5, "spin_polarisation_of_current_percent": 29}, "structure": {"cell": {"a": 9.386, "b": 14.015, "c": 6.319, "beta": 117.31}, "sites": [["Ca", "8f", 0.1122, 0.1655, 0.0735], ["Ca", "8f", 0.2237, 0.4386, 0.317], ["Ir", "4e", 0, 0.0009, 0.25], ["Bi", "4e", 0, 0.6348, 0.25]], "relaxed_in": "r²SCAN", "starting_structure": "a calculated one from the Alexandria database"}, "ground_state": {"method": "r²SCAN", "program": "dft", "energy_above_hull_meV_per_atom": 36, "magnetic_order": "ferromagnetic", "kind_of_order_is_decided_in_this_method": false}, "notes_on_the_results": {"notes": ["The plasma frequency is 2.11 eV at 16° from c, 1.86 at 16° from the normal to the bc plane and 1.49 along b, with a root mean square of 1.84.", "The resistivity times λ is 36.2 × 10⁻¹⁶ Ω m² at 12° from c, 47.7 at 12° from the normal to the bc plane and 71.5 along b, with a harmonic mean of 47.9.", "The mean plasma frequency is 1.48 eV for the majority spin and 1.10 eV for the minority spin, which add in squares. In these sums the two spins have 0.23 and 0.19 states per eV and atom, with root-mean-square velocities of 3.37 and 2.76 × 10⁵ m/s. With one relaxation time, the current's spin polarisation is 29%, in favour of the majority spin.", "The remaining notes are on the crystal's structure and ground state.", "The magnetic order is undecided, since a rougher run with opposed spins, which are slight within the atomic spheres, ended near or below parallel spins and wasn't followed up. DFT often gives a metal weak moments that the real one lacks, so this one's may not be real."]}, "run_times": {"this_property": ["r²SCAN single point with band energies, 8 runs (12 atoms, 288 k-points, spin-polarised): from 71 s (bands at 63 k-points) to 1.9 min (bands at 628 k-points) on 16 vCPUs (AMD EPYC), summing to 12 min.", "BoltzTraP2, band interpolation and Boltzmann transport, 4 runs (12 atoms): from 3 s (9 bands, 63 irreducible k-points) to 10 s (10 bands, 1,256 irreducible k-points) on 4 vCPUs (AMD EPYC), summing to 22 s.", "Together these used 3.2 vCPU-hours."]}}